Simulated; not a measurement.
{"formula": "CsTeSe3", "space_group": "P2_1/c", "property": "point defect", "of": {"defect": "Se vacancy", "site": ["Se", "4e", 0.3469, 0.0059, 0.7095]}, "method": {"name": "HSE06 supercell at one k-point, with the atoms held where r²SCAN+rVV10 left them after a search in PBEsol, and corrected for its size", "program": "VASP 6.6.1, with our DFT code for the band gap and the permittivities, and pydefect 0.10.1 for the correction", "known_error": "Seven anion vacancies' levels were 0.5 eV from measured ones on average."}, "notes": ["Charges from +2 to −2 were calculated, in a supercell of 60 atoms whose images lie 10.1 Å apart. There, at one mean-value k-point, away from Γ, VASP relaxed 19 defect structures with PBEsol, and then, with r²SCAN+rVV10, the best at each charge that the defect held. A relaxation stops, often at its first step in the second functional, once it is predicted to gain under 4 meV more in the first or 8 meV in the second, and that gain is counted. One that runs out of steps may have up to 50 meV left. The size correction (after Kumagai and Oba) uses a static permittivity of 8 to 23 by axis. Of three sites it is on the one that is lowest at a charge of 0, by 0.00 and 0.02 eV in PBEsol. Its other charges were started only there, and on another site its levels may differ.", "The remaining notes are on the crystal's structure and ground state.", "Without spin–orbit coupling, a narrow gap in r²SCAN+rVV10 of a compound of Sb, Te, Hg or Tl can be too wide as well as too narrow."], "caution": "Some of these results are doubtful; see the notes after them.", "structure": {"cell": {"a": 7.44, "b": 6.756, "c": 13.426, "beta": 95.66}, "sites": [["Cs", "4e", 0.1384, 0.1104, 0.3568], ["Te", "4e", 0.3762, 0.5663, 0.6246], ["Se", "4e", 0.1151, 0.5975, 0.4678], ["Se", "4e", 0.3469, 0.0059, 0.7095], ["Se", "4e", 0.4528, 0.1982, 0.5798]], "relaxed_in": "r²SCAN+rVV10", "starting_structure": "a calculated one from the Materials Project"}, "values": {"host_band_gap_eV": 1.3, "stable_charges": null, "transition_levels": [{"charges": "0/-2", "above_valence_band_eV": null, "below_conduction_band_eV": null}]}, "ground_state": {"method": "r²SCAN+rVV10", "program": "our DFT code", "energy_above_hull_meV_per_atom": 0, "magnetic_order": "none"}, "notes_on_the_results": {"notes": ["VASP then ran HSE06 on two of the defect's structures and on the perfect cell, with the atoms held. Those are the states that were stable in r²SCAN or might become so, and the hybrid hasn't tested any other charge. The valence-band top is the perfect cell's highest level, moved by r²SCAN's step from its k-point to the true top, and the gap of 1.3 eV is HSE06's by our DFT code. These values leave out spin–orbit coupling, which narrows the ground state's gap by 0.02 eV.", "As the Fermi level rises through the gap, the defect's charge seems to go from 0 to −2. (0/−2) isn't settled: at a charge of −1, its hole might trap itself in so polar a crystal, and no distortion that would trap it was calculated. Whatever that state's energy, the charges 0 and −2 cross 0.81 eV above the valence-band top and 0.49 eV below the conduction-band bottom. The charge of 0 may not be stable at all, since the state at a charge of −1 may lie lower. No positive state was found to be stable in the gap.", "Counting from the valence-band top, the study from r²SCAN+rVV10's energies, in the same gap, has (0/−2) unsettled at 0.68 eV.", "At a charge of 0, one Se atom nearby moves 1.3 Å, to lie between two empty sites, and then has 2 Te at 2.62 to 3.11 Å. At a charge of −2, one Te atom nearby moves 2.3 Å, into the empty site, and then has 2 Se at 2.67 to 3.13 Å and 1 Te at 3.12 Å.", "At a charge of −2 it has in effect become Te on Se's site beside a vacancy of Te. No barrier to that change was calculated, so a plain vacancy may persist, with other levels. Only the nearest neighbours are listed, so longer bonds may be left out."]}, "run_times": {"this_property": ["Our DFT code, r²SCAN single point (20 atoms, 18 k-points): 13 s on 4 vCPUs (Intel Xeon 6975P-C).", "Our DFT code, r²SCAN single point (20 atoms, 60 k-points): 12 s on 16 vCPUs (AMD EPYC).", "Our DFT code, r²SCAN single point with band energies, 4 runs (20 atoms): from 16 s (18 k-points, bands at 10 k-points) to 97 s (18 k-points, bands at 26 k-points) on 4 vCPUs, summing to 4.0 min.", "Our DFT code, HSE06 single point with band energies (20 atoms, 24 k-points, bands at 3 k-points): 6.1 min on 32 vCPUs (Intel Xeon).", "Our DFT code, r²SCAN DFPT Γ-point phonons, permittivity and Born charges with their ground state (20 atoms, 36 k-points, further k-points of its own for the field's response): 4.0 min on 16 vCPUs (AMD EPYC).", "pydefect, finite-size charge corrections, 17 runs: 2 to 3 s each on 4 vCPUs (AMD EPYC), summing to 40 s.", "Its runs, timed or not, include those on the perfect crystal, and the semilocal search for the defect's structures."]}}